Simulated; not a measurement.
{"formula": "Na[B(OH)3][B3O3F2(OH)2]", "space_group": "P-1", "property": "effective masses", "method": {"name": "r²SCAN without spin–orbit coupling or phonons, as the bare bands' conductivity masses, averaged over each edge's carriers at 300 K", "program": "The DFT code and BoltzTraP2 26.3.1", "known_error": "We have no test on bands as narrow as its holes', whose masses depend strongly on the functional, and whose real carriers often hop as small polarons, while in our tests the electrons' masses of 12 semiconductors were 8% off HSE06's."}, "notes": ["A carrier's mass is the harmonic mean over directions.", "The distance to the next band is the least at one k-point, among the states within 0.1 eV of the edge.", "A density-of-states mass gives the effective density of states at 300 K, and can lie under the conductivity mass where a band isn't parabolic.", "Coordinates of k are in the reciprocal axes of the conventional cell.", "The remaining notes are on the crystal's structure and ground state.", "The gap in r²SCAN is typically 20 to 30% too narrow, by our tests."], "structure": {"cell": {"a": 6.695, "b": 8.006, "c": 8.204, "alpha": 114.42, "beta": 92.39, "gamma": 91.92}, "sites": [["Na", "2i", 0.238, 0.3736, 0.4227], ["H", "2i", 0.2347, 0.9846, 0.1888], ["H", "2i", 0.2301, 0.3764, 0.0976], ["H", "2i", 0.2363, 0.3726, 0.7681], ["H", "2i", 0.2655, 0.6841, 0.9243], ["H", "2i", 0.2703, 0.8477, 0.3804], ["B", "2i", 0.2424, 0.0317, 0.9729], ["B", "2i", 0.2438, 0.1174, 0.7232], ["B", "2i", 0.2553, 0.629, 0.1382], ["B", "2i", 0.271, 0.7915, 0.6684], ["O", "2i", 0.2147, 0.0846, 0.1499], ["O", "2i", 0.2278, 0.1639, 0.9059], ["O", "2i", 0.2396, 0.253, 0.6645], ["O", "2i", 0.2408, 0.4958, 0.2006], ["O", "2i", 0.2534, 0.5789, 0.9569], ["O", "2i", 0.2608, 0.9385, 0.6092], ["O", "2i", 0.2716, 0.8124, 0.2505], ["O", "2i", 0.2846, 0.8574, 0.8624], ["F", "2i", 0.1001, 0.6674, 0.5982], ["F", "2i", 0.4347, 0.6837, 0.5961]], "relaxed_in": "r²SCAN", "starting_structure": "a calculated one from the Open Quantum Materials Database"}, "values": {"electron_mass_mₑ": 0.6, "electron_masses_by_direction_mₑ": {"at 2° from the normal to the bc plane": 0.51, "at 4° from b": 0.65, "at 7° from the normal to the ab plane": 0.67}, "electron_density_of_states_mass_mₑ": 0.6, "effective_density_of_conduction_states_at_300_K_per_cm3": 1.2e+19, "conduction_bottom_at": "Γ", "distance_to_the_next_conduction_band_eV": 1.65, "hole_mass_mₑ": 13, "hole_masses_by_direction_mₑ": {"at 7° from a": 7.2, "at 15° from b": 17, "at 16° from the normal to the ab plane": 37}, "hole_density_of_states_mass_mₑ": 11, "effective_density_of_valence_states_at_300_K_per_cm3": 9.4e+20, "valence_top_at": "zone-boundary point k = (0, 0, 0.5)", "distance_to_the_next_valence_band_eV": 0.0}, "ground_state": {"method": "r²SCAN", "program": "dft", "energy_above_hull_meV_per_atom": 0, "magnetic_order": "none"}, "run_times": {"this_property": ["r²SCAN single point with band energies, 5 runs (40 atoms, 36 k-points): from 20 s (bands at 320 k-points) to 36 s (bands at 262 k-points) on 16 vCPUs, summing to 2.5 min.", "BoltzTraP2, band interpolation and Boltzmann transport (40 atoms, 9 bands, 578 irreducible k-points): 7 s on 4 vCPUs (AMD EPYC).", "Together these used 40 vCPU-minutes."]}}